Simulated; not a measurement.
{"formula": "AgScS2", "space_group": "P-3m1", "property": "point defect", "of": {"defect": "Ag on Sc's site"}, "method": {"name": "HSE06 supercell at one k-point, with the atoms held where r²SCAN left them after a search in PBEsol, and corrected for its size", "program": "VASP 6.6.1, with our DFT code for the band gap and the permittivities, and pydefect 0.10.1 for the correction"}, "notes": ["Charges from +2 to −4 were calculated, in a supercell of 48 atoms whose images lie 9.8 Å apart. There, at one mean-value k-point, away from Γ, VASP relaxed 25 defect structures with PBEsol, and then, with r²SCAN, the best at each charge that the defect held. A relaxation stops, often at its first step in the second functional, once it is predicted to gain under 4 meV more in the first or 8 meV in the second, and that gain is counted. One that runs out of steps may have up to 50 meV left. The size correction (after Kumagai and Oba) uses a static permittivity of 15 to 30 by axis.", "Where Ag has a partly filled d or f shell, its levels are less sure, since its structures and spins come from semilocal functionals, and a hybrid too can misplace such a shell.", "Each charge's spin was chosen at a k-point that splits degenerate levels, and in PBEsol unless another came close there, so a higher one may be the true one. Only the nearest neighbours are listed, so longer bonds may be left out.", "The remaining notes are on the crystal's structure and ground state.", "r²SCAN puts Cu's and Ag's filled d levels too high, so such a compound's gap is typically 0.6 to 1.1 eV too narrow, and can close."], "caution": "Some of these results are doubtful; see the notes after them.", "structure": {"cell": {"a": 3.718, "c": 6.434}, "sites": [["Ag", "1a", 0, 0, 0], ["Sc", "1b", 0, 0, 0.5], ["S", "2d", "1/3", "2/3", 0.2739]], "relaxed_in": "r²SCAN", "starting_structure": "a calculated one from the Open Quantum Materials Database"}, "values": {"host_band_gap_eV": 1.94, "stable_charges": [0, -1, -2], "further_charges_may_be_stable": true, "transition_levels": [{"charges": "0/-1", "above_valence_band_eV": null, "below_conduction_band_eV": null}, {"charges": "-1/-2", "above_valence_band_eV": 0.65, "below_conduction_band_eV": 1.28}]}, "ground_state": {"method": "r²SCAN", "program": "our DFT code", "energy_above_hull_meV_per_atom": 0, "magnetic_order": "none"}, "notes_on_the_results": {"notes": ["VASP then ran HSE06 on six of the defect's structures and on the perfect cell, with the atoms held. Those are the states that were stable in r²SCAN or might become so, with any other spin that lay lowest in PBEsol but that neither of the two could hold, and the hybrid hasn't tested any other charge. The valence-band top is the perfect cell's highest level, moved by r²SCAN's step from its k-point to the true top, and the gap of 1.9 eV is HSE06's by our DFT code.", "A carrier is widely spread in the hybrid. In so small a cell its exchange with itself and the size correction then make its level too deep, so that isn't settled. In our tests such acceptors came out 0.15 to 0.35 eV deeper than measured.", "A charge of +1 isn't counted, since its last carriers are probably the band's own, which only so small a cell holds near the defect.", "As the Fermi level rises through the gap, the defect's charge seems to go from +1 to 0, then −1, then −2. (+1/0) isn't settled, and came out 0.04 eV above the valence-band top and 1.89 eV below the conduction-band bottom. (0/−1) isn't settled, and came out 0.37 eV above the valence-band top and 1.57 eV below the conduction-band bottom. (−1/−2) lies 0.65 eV above the valence-band top and 1.28 eV below the conduction-band bottom.", "Counting from the valence-band top, the study from r²SCAN's energies, in the same gap, has (0/−1) at 0.12 eV; (−1/−2) at 0.79 eV. Not all of that study's levels are settled.", "At a charge of −2, it has 6 S at 2.59 to 2.98 Å and 2 Ag at 2.98 to 3.16 Å, where Sc had 6 S at 2.59 Å and 1 Ag at 3.22 Å, and lies 0.4 Å off the site. At a charge of −1, with one unpaired electron and 68% of the atoms' spin on one Ag and four S, it has 6 S at 2.65 to 2.78 Å and 2 Ag at 3.10 Å, where Sc had 6 S at 2.59 Å and 2 Ag at 3.22 Å. At a charge of 0, with two unpaired electrons and 67% of the atoms' spin on one Ag and six S, it has 6 S at 2.66 to 2.69 Å and 2 Ag at 3.12 Å, where Sc had 6 S at 2.59 Å and 2 Ag at 3.22 Å. At a charge of +1, with one unpaired electron and 51% of the atoms' spin on two S and one Ag, it has 6 S at 2.60 to 2.71 Å and 2 Ag at 3.13 Å, where Sc had 6 S at 2.59 Å and 2 Ag at 3.22 Å.", "At a charge of +1 a carrier has a wide orbital, which in so small a cell gains up to 0.14 eV too much by exchange with itself, so it may be bound that much less.", "Another form of this crystal is 4 meV per atom lower, so this one may be unstable to a distortion that this supercell can't hold."], "on_the_method": {"known_error": "This sort of defect wasn't checked systematically, but donors' levels deeper than 0.1 eV were 0.3 eV from measured ones on average, and anion vacancies' 0.5 eV."}}, "run_times": {"this_property": ["Our DFT code, r²SCAN single point (4 atoms, 144 k-points): 7 s on 4 vCPUs (Intel Xeon).", "Our DFT code, HSE06 single point with band energies (4 atoms, 243 k-points, bands at 3 k-points): 30 s on 16 vCPUs (Intel Xeon).", "Our DFT code, r²SCAN single point with band energies (4 atoms, 288 k-points, bands at 4 k-points): 8 s on 4 vCPUs (Intel Xeon).", "Our DFT code, r²SCAN DFPT Γ-point phonons, permittivity and Born charges with their ground state (4 atoms, 243 k-points, further k-points of its own for the field's response): 41 s on 4 vCPUs (AMD EPYC).", "Our DFT code, r²SCAN DFPT Γ-point phonons with their ground state (4 atoms, 972 k-points): 13 s on 16 vCPUs (AMD EPYC).", "pydefect, finite-size charge corrections, 40 runs: 2 to 3 s each on 4 vCPUs, summing to 82 s.", "Its runs, timed or not, include those on the perfect crystal, and the semilocal search for the defect's structures."]}}